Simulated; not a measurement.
{"material": "amorphous W₇₅Zr₂₅", "nominal_atomic_percent": {"W": 75.0, "Zr": 25.0}, "how_its_cells_were_made": "The learned potential PET-MAD-S 1.6 cooled 6 melts of about 100 atoms (starting temperature 3000 to 3500 K) at 23 to 220 K/ps, with its pressure corrected to DFT's, to 45% of their starting temperature, and then to 300 K in a few ps. VASP, in r²SCAN at one k-point, without spin, then relaxed each glass's atoms and volume at 0 K. So fast a quench leaves more disorder than a real glass has, and the composition may really crystallise or unmix.", "cell": "Number 4 of 6. One cell's values scatter about the glass's.", "atoms_in_the_cell": {"W": 75, "Zr": 25}, "structure": {"method": "A learned potential's quench, relaxed in r²SCAN by VASP.", "cubic_cell_side_angstrom": 12.175, "positions_angstrom": {"W": [[9.8, 11.6, 6.26], [6.68, 10.15, 2.91], [1.58, 11.59, 8.24], [4.74, 3.8, 4.34], [1.03, 11.77, 2.98], [4.19, 7.4, 9.08], [7.59, 0.33, 10.84], [4.24, 11.34, 3.06], [0.68, 5.37, 1.21], [9.09, 9.09, 1.99], [2.98, 0.94, 1.15], [0.31, 7.89, 5.88], [2.4, 11.93, 5.35], [0.9, 3.72, 8.39], [10.08, 11.17, 3.7], [0.54, 9.01, 8.29], [11.0, 11.15, 8.69], [6.01, 4.34, 0.99], [4.92, 1.22, 5.06], [12.02, 1.08, 4.64], [2.19, 4.91, 3.68], [6.19, 5.74, 8.41], [12.07, 1.07, 7.17], [10.14, 0.56, 11.33], [2.21, 7.33, 1.76], [2.59, 0.28, 10.78], [0.12, 1.2, 9.69], [7.1, 5.18, 3.12], [10.04, 8.65, 4.69], [7.69, 7.5, 4.19], [7.45, 0.16, 4.31], [5.75, 7.93, 6.85], [2.93, 10.05, 9.93], [0.1, 10.54, 5.73], [11.47, 8.26, 0.61], [8.45, 7.04, 7.14], [5.72, 0.83, 9.25], [0.93, 2.56, 2.09], [8.46, 4.24, 7.53], [3.96, 0.22, 7.45], [6.52, 5.51, 5.72], [10.13, 9.06, 7.28], [9.51, 10.2, 11.35], [3.46, 3.69, 1.67], [9.51, 1.82, 5.26], [0.03, 6.73, 3.55], [7.52, 8.28, 9.23], [6.87, 0.39, 6.92], [6.31, 6.39, 11.08], [8.07, 2.34, 0.21], [0.24, 10.54, 10.79], [10.99, 5.78, 11.49], [4.47, 8.78, 1.86], [11.07, 3.38, 6.74], [1.73, 6.66, 8.04], [2.91, 2.16, 8.87], [4.48, 6.17, 3.02], [8.35, 10.85, 8.93], [8.48, 4.86, 0.12], [10.88, 3.46, 0.76], [8.81, 7.56, 11.9], [1.15, 5.41, 10.18], [10.62, 1.21, 2.18], [11.13, 10.9, 1.16], [6.75, 7.26, 1.49], [5.21, 8.38, 4.35], [8.72, 5.86, 9.72], [0.69, 5.29, 5.91], [12.1, 9.24, 3.03], [2.87, 1.8, 3.58], [5.02, 10.75, 5.55], [0.41, 0.7, 0.22], [4.36, 8.45, 11.49], [3.67, 4.69, 9.26], [7.2, 2.97, 5.18]], "Zr": [[6.87, 9.56, 11.88], [3.64, 5.75, 12.0], [7.62, 9.82, 6.07], [10.42, 3.45, 9.98], [11.09, 5.95, 8.05], [9.82, 6.2, 2.2], [8.66, 3.03, 2.75], [11.58, 3.89, 3.73], [5.75, 1.71, 2.29], [9.62, 5.48, 5.16], [4.96, 11.47, 12.16], [10.64, 8.19, 9.88], [1.61, 3.11, 11.46], [7.04, 3.47, 10.0], [2.47, 9.04, 4.07], [5.55, 10.22, 8.68], [3.71, 5.93, 6.24], [2.26, 2.78, 6.05], [1.5, 7.81, 11.05], [2.07, 10.22, 0.85], [2.99, 9.32, 6.97], [5.36, 3.11, 7.34], [4.67, 2.5, 11.43], [8.22, 11.89, 1.42], [9.11, 1.44, 8.32]]}}, "density": {"method": "The volume that VASP's r²SCAN gave after the learned potential's quench.", "known_error": "Against 31 measured amorphous metals it was 3% high on average, and its root-mean-square error in a change was 9%.", "g_per_cm3": 14.8}, "resistivity": {"method": "Calculated by the Kubo–Greenwood formula, in r²SCAN without spin, by our plane-wave PAW DFT code, at 500 eV on a shifted 3×3×3 mesh. The formula's delta function is broadened to a half-width of 0.1 eV at 1/e of its height. The conductivity is averaged over the axes. The structure is VASP's relaxed one, with no thermal motion, so the temperature enters only by the Fermi function. Spin–orbit coupling, localisation beyond the cell, and a real sample's impurities, voids and surfaces are left out.", "known_error": "It narrowly missed our bar on 93 measured amorphous metals with under 40% of Mn, Fe and Co. It was about 10% low on average, and the root-mean-square error of the logarithm was 26% (32% among films), against 53% for one constant. By a split made afterwards, the 71 that are based on transition metals give 21% against 28%, with 83% of clearly different pairs in the right order, where our bar is 85%. All ten that measure over 300 µΩ cm came out at 0.4 to 0.7 of that. Only one of the 93 held nitrogen, and none was a boride or phosphide of an early transition metal.", "at_300_k_microohm_cm": 137.0, "at_other_broadenings_microohm_cm": {"0.05 eV": 136.0, "0.2 eV": 138.0, "0.4 eV": 138.0}, "notes_on_the_results": {"cautions": ["Among the checked alloys that were calculated at 100 to 200 µΩ cm, one constant did as well as this method (22%), so a small difference from another such alloy may not be real."]}}, "density_of_states": {"method": "Our sums over the same levels, in r²SCAN without spin, by our plane-wave PAW DFT code, each broadened by exp(−x²/s²) with s = 0.15 eV, and counting both spins.", "known_error": "It wasn't checked against measurements. A measured Sommerfeld coefficient is larger than the bare one, by the electrons' coupling to vibrations and spins.", "at_the_fermi_level_per_ev_and_atom": 0.82}, "run_times": ["r²SCAN ground state and Kubo–Greenwood sums in our DFT code (100 atoms): 404 s on 16 vCPUs (AMD EPYC)."]}